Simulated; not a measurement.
{"formula": "Cu2Ag3", "space_group": "C2/m", "property": "orbital make-up of the electronic states", "method": {"name": "r²SCAN, with Löwdin's projections of the states", "program": "our DFT code", "known_error": "In our tests on 61 crystals, our DFT code and VASP agreed within 0.05 eV on a centre and 1 point on a share nine times in ten, but another choice of orbitals often changes a share by 10 to 60% of itself, and typically moves a centre by 0.1 eV, or by 0.3 for an early metal's d and 0.7 for a metal's p."}, "notes": ["Our DFT code projects the states on free atoms' orbitals, made orthogonal by Löwdin's method, and our own script averages over energy, so counts and shares are approximate.", "A shell's centre is the mean energy of the middle 80% of its filled states, over all its element's atoms, and its marks are the means around their 10% and 90% points. Its count includes its share of the bonds, so a formally empty shell has one too.", "Energies are from the Fermi level, and states are counted down to −12 eV. A shell may have gaps between its marks, so its centre is a mean and needn't be a level. Weight in a distant band can pull a mark far out, and the centre too.", "Densities of states are of both spins, and are converged to about 5%, except beside narrow peaks and in dips. Those at the Fermi level are averaged over about 0.1 eV, so beside a steep edge they take in its tail."], "caution": "Some of these results are doubtful; see the notes after them.", "values": {"filled_shells": {"Cu 3d": {"electrons_per_atom": 9.8, "centre_eV": -2.78, "lower_mark_eV": -4.3, "upper_mark_eV": -1.8}, "Ag 4d": {"electrons_per_atom": 9.9, "centre_eV": -4.89, "lower_mark_eV": -6.3, "upper_mark_eV": -3.3}}, "states_at_the_fermi_level_per_eV_per_atom": 0.28, "mean_states_per_eV_per_atom_in_ranges_from_the_fermi_level": {"−1.5 to 0 eV": 0.29, "−0.3 to 0 eV": 0.26, "0 to 0.3 eV": 0.27, "0 to 1.5 eV": 0.27}, "shares_at_the_fermi_level_percent": {"Cu 3d": 13, "Ag 4d": 9, "the rest": 78}, "states_at_the_fermi_level_per_eV_per_atom_of_its_element": {"Cu 3d": 0.093, "Ag 4d": 0.042}}, "structure": {"cell": {"a": 9.504, "b": 2.857, "c": 11.107, "beta": 97.05}, "sites": [["Cu", "4i", 0.0136, 0, 0.3744], ["Cu", "4i", 0.3495, 0, 0.4735], ["Ag", "4i", 0.1442, 0, 0.0572], ["Ag", "4i", 0.2789, 0, 0.7132], ["Ag", "4i", 0.4321, 0, 0.171]], "relaxed_in": "r²SCAN", "starting_structure": "a calculated one from the Open Quantum Materials Database"}, "ground_state": {"method": "r²SCAN", "program": "our DFT code", "energy_above_hull_meV_per_atom": 58, "magnetic_order": "none"}, "notes_on_the_results": {"notes": ["Within 1.5 eV of the Fermi level the density of states, per eV and atom and averaged over about 0.1 eV, is highest (0.42) at the lower end of that range. Within 1.5 eV of the Fermi level it is lowest (0.24) at the upper end of that range.", "The rest of the states lies in shells that aren't named, such as most elements' outer s, or in no orbital, as between the atoms. At the Fermi level it is so large that the named shells are a poor description. Most metals' empty p shells aren't projected on, so their neighbours' counts and shares take in part of that weight.", "The remaining notes are on the crystal's structure and ground state.", "Another structure of this formula, one from OQMD in space group P4/nmm, lies 19 meV per atom below the crystal."]}, "run_times": {"this_property": ["Our DFT code, r²SCAN single point with density of states (10 atoms, 676 k-points, 3,456-point k-mesh for the density of states): 93 s on 16 vCPUs (Intel Xeon)."]}}